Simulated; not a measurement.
{"material": "Pt₃Pb on GaN(000-1)", "family": "contacts to nitride semiconductors", "design": {"semiconductor": "GaN", "face": "(000-1)", "contact": "Pt3Pb"}, "name": "Pt₃Pb on GaN(000-1)", "semiconductor": "GaN", "semiconductor_face": "(000-1)", "contact": "Pt3Pb", "contact_structure": "relaxed from COD 1523554", "contact_space_group": "Pm-3m", "spin": "none, so any magnetic order is left out", "terminating_element": null, "segregated_element": null, "method": "Periodic cells of alternating semiconductor and contact, each with two interfaces and its own orientation of the contact, which takes the strain. The learned potential PET-MAD chose each cell's endings and arrangement. Our DFT code then relaxed all but the semiconductor's middle in r²SCAN (PAW, 480 eV). A barrier joins r²SCAN's Fermi level to the bulk's HSE06 band edges through the electrostatic potential in that middle, with spin–orbit coupling in the valence edge. It is the named face's, and the interface energy is the mean of that face's and the opposite one's. The interface energy is against the bulk semiconductor and the strained contact, whose strain energy is the learned potential's, at the chemical potentials given, which are in the middle of any range that is left free, and against the pure element for any added atoms. That with no reservoir has each cell at the potentials that favour it least, of those that the two crystals allow. A relaxation has settled once its forces are under 0.12 eV/Å and the next step promises under 0.03 eV, or once they are under 0.35 eV/Å and two steps have gained under 0.03 eV.", "check_against_measurements": {"summary": "This method failed its comparison with measurements on such contacts. Against published electron barriers of 13 contacts on GaN and AlN, it was 1.16 eV off (root mean square), though studies of n-type and p-type layers differ by more than that among themselves. Within one study, the difference between two contacts was 1.00 eV off, which is worse than the 0.42 eV of predicting none. AlGaN₂, BN, most compounds and interface energies are unchecked. That comparison came before the search was made to favour stoichiometric faces, and a rerun of most of its cases was still worse than predicting none. The calculated gaps of GaN and AlN are 3.15 and 5.61 eV, against a measured 3.43 (Liu et al., MRS Proceedings) and 6.02 (Physical Review B 82, 075208, 2010). So these values are this method's, and aren't known to be a real contact's.", "properties": {}}, "notes": ["on this polar face the barrier is rough, as the potential's slope in the semiconductor's middle is followed in a straight line to the face", "every interface is clean and at 0 K; the search lets the outer 3 to 4 Å of each crystal mix, which for a reactive metal can take up most or all of the contact, as that may be only 11 Å thick", "the search is short and can miss the lowest arrangement, and the barriers have no image lowering or band bending", "the k-mesh is shifted to leave out the zone's centre, so states at a band's very edge aren't sampled; a negative barrier means that the Fermi level lies in the band, and its size is rough", "VASP supplied the band edges' small steps from the k-mesh to the true extrema, and the spin–orbit shift", "in choosing the cells, any more or less N than a stoichiometric face has was priced at whichever end of the semiconductor's range of chemical potentials favours it least", "the search could add or remove outer atoms, so the element that meets the contact needn't be the one that usually ends this face"], "caution": "Some of these results are doubtful; see the notes after them.", "electron_barrier_eV": 1.72, "hole_barrier_eV": 1.44, "hse06_band_gap_eV": 3.15, "interface_energy_J_per_m2": 0.59, "interface_energy_with_no_reservoir_J_per_m2": 0.99, "values_are": "means over the cells", "cells_without_a_result": 0, "barrier_standard_error_eV": 0.59, "barrier_standard_error_is": "from these cells' scatter", "chemical_potentials_against_the_elements_eV": {"Ga": -0.65, "N": -0.65, "Pt": -0.08, "Pb": -0.24}, "cells": [{"contact_face": "(111)", "contact_strains_percent": [-4.6, -4.6], "area_angstrom2": 26.4, "formula": "Ga27N24Pb5Pt19", "electron_barrier_eV": 1.13, "hole_barrier_eV": 2.03, "interface_energy_J_per_m2": -0.17, "rough_electron_barrier_at_the_opposite_face_eV": 1.39, "k_mesh": [6, 6, 1], "largest_force_eV_per_angstrom": 0.049, "relaxation_settled": true, "thickest_mixed_layer_angstrom": 2.3, "contact_atoms": 24, "contact_atoms_over_3.6_angstrom_from_the_semiconductors": 14, "structure_from_the_learned_potential": {"lattice_angstrom": [[4.783, 2.761, 0.0], [-4.783, 2.761, 0.0], [-1.974, 0.714, 38.255]], "species": ["Pt", "Pt", "Pt", "Pb", "Pb", "Pt", "Pt", "Pt", "Ga", "Ga", "Ga", "N", "N", "N", "Ga", "Ga", "Ga", "N", "N", "N", "Ga", "Ga", "Ga", "N", "N", "N", "Ga", "Ga", "Ga", "N", "N", "N", "Ga", "Ga", "Ga", "N", "N", "N", "Ga", "Ga", "Ga", "N", "N", "N", "Ga", "Ga", "Ga", "N", "N", "N", "Ga", "Ga", "Ga", "N", "N", "N", "Ga", "Ga", "Pt", "Pt", "Pt", "Pt", "Ga", "Pt", "Pt", "Pt", "Pb", "Pt", "Pb", "Pt", "Pt", "Pt", "Pb", "Pt", "Pt"], "cartesian_positions_angstrom": [[0.762, 2.225, -16.418], [-1.577, 3.647, -16.226], [0.793, 4.958, -16.224], [3.181, 3.621, -15.57], [1.556, 0.915, -13.846], [-0.894, 2.36, -13.069], [1.535, 3.589, -13.068], [4.041, 2.311, -13.048], [-1.558, 2.731, -10.708], [1.604, 2.801, -10.712], [4.743, 2.741, -10.701], [1.595, 0.917, -10.161], [0.002, 3.676, -10.013], [3.188, 3.678, -10.001], [1.594, 0.918, -8.138], [0.0, 3.677, -8.071], [-1.594, 0.917, -8.065], [0.012, 0.002, -7.464], [1.593, 2.744, -7.463], [-1.606, 2.765, -7.463], [-1.598, 2.764, -5.506], [0.006, 0.002, -5.506], [1.594, 2.753, -5.505], [-3.189, 3.679, -4.866], [3.188, 3.681, -4.877], [0.001, 3.68, -4.876], [-3.188, 3.682, -2.917], [3.188, 3.682, -2.917], [0.0, 3.682, -2.917], [-1.594, 2.761, -2.277], [0.0, 0.0, -2.277], [1.594, 2.761, -2.277], [-1.594, 2.761, -0.32], [0.0, 0.0, -0.32], [1.594, 2.761, -0.32], [-3.188, 3.682, 0.32], [3.188, 3.682, 0.32], [0.0, 3.682, 0.32], [-3.188, 3.682, 2.277], [3.188, 3.682, 2.277], [0.0, 3.682, 2.277], [-1.594, 2.761, 2.917], [0.0, 0.0, 2.917], [1.594, 2.761, 2.917], [-1.597, 2.766, 4.86], [0.004, 0.006, 4.865], [1.596, 2.759, 4.859], [-3.184, 3.686, 5.528], [3.184, 3.686, 5.502], [0.002, 3.679, 5.498], [0.011, 3.701, 7.436], [-1.578, 0.919, 7.445], [-3.196, 3.681, 7.485], [-4.778, 2.762, 8.057], [-1.584, 2.758, 8.096], [1.59, 2.774, 8.108], [-1.367, 2.871, 10.0], [1.764, 2.868, 10.023], [4.291, 2.551, 10.112], [-2.075, 1.47, 11.939], [0.225, 2.949, 11.953], [-2.204, 4.201, 12.024], [-4.416, 2.934, 12.398], [-0.477, 4.301, 14.43], [-0.477, 1.536, 14.448], [-2.872, 2.915, 14.478], [1.912, 2.924, 14.568], [3.565, 2.952, 16.986], [-1.222, 2.958, 17.056], [1.168, 4.343, 17.024], [1.162, 1.565, 17.007], [0.343, 3.061, 19.506], [-4.451, 3.053, 19.592], [-2.071, 4.457, 19.495], [-2.074, 1.666, 19.508]]}, "structure_relaxed_in_r2scan": {"lattice_angstrom": [[4.783, 2.761, 0.0], [-4.783, 2.761, 0.0], [-2.002, 0.782, 38.362]], "species": ["Pt", "Pt", "Pt", "Pb", "Pb", "Pt", "Pt", "Pt", "Ga", "Ga", "Ga", "N", "N", "N", "Ga", "Ga", "Ga", "N", "N", "N", "Ga", "Ga", "Ga", "N", "N", "N", "Ga", "Ga", "Ga", "N", "N", "N", "Ga", "Ga", "Ga", "N", "N", "N", "Ga", "Ga", "Ga", "N", "N", "N", "Ga", "Ga", "Ga", "N", "N", "N", "Ga", "Ga", "Ga", "N", "N", "N", "Ga", "Ga", "Pt", "Pt", "Pt", "Pt", "Ga", "Pt", "Pt", "Pt", "Pb", "Pt", "Pb", "Pt", "Pt", "Pt", "Pb", "Pt", "Pt"], "cartesian_positions_angstrom": [[0.723, 2.246, -16.563], [-1.605, 3.687, -16.32], [0.799, 4.972, -16.299], [3.18, 3.644, -15.598], [1.581, 0.9, -13.867], [-0.899, 2.367, -13.073], [1.54, 3.546, -13.079], [4.08, 2.319, -13.059], [-1.556, 2.735, -10.715], [1.6, 2.804, -10.715], [4.74, 2.741, -10.711], [1.594, 0.919, -10.153], [0.002, 3.679, -10.002], [3.187, 3.681, -10.0], [1.594, 0.919, -8.142], [0.001, 3.68, -8.07], [-1.595, 0.919, -8.068], [0.013, 0.006, -7.457], [1.594, 2.745, -7.456], [-1.607, 2.768, -7.457], [-1.6, 2.764, -5.504], [0.006, 0.003, -5.505], [1.594, 2.753, -5.504], [-3.188, 3.681, -4.861], [3.189, 3.681, -4.872], [0.0, 3.681, -4.872], [-3.188, 3.682, -2.917], [3.188, 3.682, -2.917], [0.0, 3.682, -2.917], [-1.594, 2.761, -2.277], [0.0, 0.0, -2.277], [1.594, 2.761, -2.277], [-1.594, 2.761, -0.32], [0.0, 0.0, -0.32], [1.594, 2.761, -0.32], [-3.188, 3.682, 0.32], [3.188, 3.682, 0.32], [0.0, 3.682, 0.32], [-3.188, 3.682, 2.277], [3.188, 3.682, 2.277], [0.0, 3.682, 2.277], [-1.594, 2.761, 2.917], [0.0, 0.0, 2.917], [1.594, 2.761, 2.917], [-1.599, 2.765, 4.867], [0.003, 0.004, 4.872], [1.595, 2.758, 4.863], [-3.186, 3.687, 5.526], [3.182, 3.685, 5.5], [0.002, 3.678, 5.495], [0.011, 3.7, 7.44], [-1.581, 0.92, 7.45], [-3.197, 3.684, 7.492], [-4.782, 2.76, 8.04], [-1.585, 2.759, 8.091], [1.589, 2.775, 8.12], [-1.342, 2.876, 9.992], [1.787, 2.879, 10.038], [4.308, 2.56, 10.098], [-2.048, 1.487, 11.934], [0.245, 2.967, 11.944], [-2.199, 4.195, 12.019], [-4.403, 2.919, 12.396], [-0.504, 4.287, 14.448], [-0.491, 1.523, 14.441], [-2.89, 2.888, 14.52], [1.893, 2.907, 14.529], [3.558, 2.929, 16.984], [-1.229, 2.93, 17.049], [1.155, 4.314, 17.034], [1.16, 1.539, 17.002], [0.336, 3.079, 19.51], [-4.458, 3.067, 19.612], [-2.087, 4.487, 19.492], [-2.079, 1.68, 19.513]]}}, {"contact_face": "(110)", "contact_strains_percent": [3.9, -4.6], "area_angstrom2": 70.4, "formula": "Ga72N71Pb12Pt38", "electron_barrier_eV": 2.31, "hole_barrier_eV": 0.85, "interface_energy_J_per_m2": 1.36, "rough_electron_barrier_at_the_opposite_face_eV": 0.45, "k_mesh": [6, 2, 1], "largest_force_eV_per_angstrom": 0.081, "relaxation_settled": true, "thickest_mixed_layer_angstrom": 0.0, "contact_atoms": 50, "contact_atoms_over_3.6_angstrom_from_the_semiconductors": 33, "structure_from_the_learned_potential": {"lattice_angstrom": [[4.783, 2.761, 0.0], [-6.377, 11.045, 0.0], [0.463, 3.075, 36.394]], "species": ["Pt", "Pt", "Pt", "Pt", "Pt", "Pt", "Pb", "Pb", "Pb", "Pt", "Pt", "Pt", "Pt", "Pt", "Pt", "Ga", "Ga", "Ga", "Ga", "Ga", "Ga", "Ga", "Ga", "N", "N", "N", "N", "N", "N", "N", "Ga", "Ga", "Ga", "Ga", "Ga", "Ga", "Ga", "Ga", "N", "N", "N", "N", "N", "N", "N", "N", "Ga", "Ga", "Ga", "Ga", "Ga", "Ga", "Ga", "Ga", "N", "N", "N", "N", "N", "N", "N", "N", "Ga", "Ga", "Ga", "Ga", "Ga", "Ga", "Ga", "Ga", "N", "N", "N", "N", "N", "N", "N", "N", "Ga", "Ga", "Ga", "Ga", "Ga", "Ga", "Ga", "Ga", "N", "N", "N", "N", "N", "N", "N", "N", "Ga", "Ga", "Ga", "Ga", "Ga", "Ga", "Ga", "Ga", "N", "N", "N", "N", "N", "N", "N", "N", "Ga", "Ga", "Ga", "Ga", "Ga", "Ga", "Ga", "Ga", "N", "N", "N", "N", "N", "N", "N", "N", "Ga", "Ga", "Ga", "Ga", "Ga", "Ga", "Ga", "Ga", "N", "N", "N", "N", "N", "N", "N", "N", "Ga", "Ga", "Ga", "Ga", "Ga", "Ga", "Ga", "Ga", "N", "N", "N", "N", "N", "N", "N", "N", "Pt", "Pt", "Pt", "Pt", "Pt", "Pb", "Pb", "Pb", "Pt", "Pt", "Pt", "Pt", "Pt", "Pt", "Pt", "Pt", "Pt", "Pb", "Pb", "Pb", "Pt", "Pt", "Pt", "Pt", "Pt", "Pt", "Pt", "Pt", "Pt", "Pb", "Pb", "Pb", "Pt", "Pt", "Pt"], "cartesian_positions_angstrom": [[3.24, 5.164, -15.516], [1.168, 8.928, -15.379], [-0.973, 12.454, -15.023], [0.789, 3.71, -15.205], [-1.231, 7.485, -15.269], [-3.387, 11.075, -14.886], [0.704, 1.207, -13.641], [-3.35, 8.472, -13.582], [-2.114, 4.581, -13.71], [0.29, 5.904, -13.633], [-1.387, 10.628, -12.879], [2.51, 4.327, -13.103], [-2.758, 12.925, -12.829], [0.068, 8.412, -12.864], [0.031, 3.59, -12.148], [-0.006, 5.797, -11.068], [1.907, 2.607, -10.954], [3.048, 5.392, -10.83], [-3.058, 11.077, -10.826], [-0.068, 11.034, -10.703], [-1.505, 8.402, -10.798], [-1.624, 13.754, -10.696], [1.504, 8.357, -10.757], [-3.193, 9.205, -10.185], [-1.62, 6.487, -10.209], [-4.758, 11.893, -10.142], [1.577, 6.474, -10.121], [-1.573, 11.975, -9.934], [3.204, 3.671, -9.952], [0.008, 9.259, -9.918], [-1.613, 6.457, -8.209], [-4.776, 11.927, -8.165], [1.583, 6.461, -8.18], [-3.19, 9.204, -8.167], [3.201, 3.663, -8.064], [-1.586, 11.957, -8.031], [-0.001, 9.22, -8.023], [-0.002, 3.674, -7.782], [-0.008, 5.535, -7.525], [-1.608, 8.266, -7.489], [3.162, 5.527, -7.48], [1.592, 2.733, -7.475], [-3.198, 11.033, -7.472], [-3.165, 5.509, -7.488], [0.011, 0.01, -7.441], [-4.759, 8.3, -7.43], [-4.771, 8.289, -5.488], [-3.186, 11.031, -5.514], [-3.18, 5.528, -5.526], [-1.604, 8.284, -5.524], [-1.622, 2.755, -5.479], [-0.011, 5.556, -5.501], [0.015, -0.003, -5.496], [1.61, 2.733, -5.475], [-1.598, 11.964, -4.877], [-4.774, 11.957, -4.868], [0.002, 9.194, -4.889], [-3.181, 9.203, -4.867], [1.586, 6.447, -4.884], [-1.597, 6.446, -4.881], [3.187, 3.68, -4.882], [-0.003, 3.686, -4.917], [-1.594, 11.965, -2.917], [-4.783, 11.965, -2.917], [0.0, 9.204, -2.917], [-3.188, 9.204, -2.917], [1.594, 6.443, -2.917], [-1.594, 6.443, -2.917], [3.188, 3.682, -2.917], [0.0, 3.682, -2.917], [-4.783, 8.284, -2.277], [-3.188, 11.045, -2.277], [-3.188, 5.522, -2.277], [-1.594, 8.284, -2.277], [-1.594, 2.761, -2.277], [0.0, 5.522, -2.277], [0.0, 0.0, -2.277], [1.594, 2.761, -2.277], [-4.783, 8.284, -0.32], [-3.188, 11.045, -0.32], [-3.188, 5.522, -0.32], [-1.594, 8.284, -0.32], [-1.594, 2.761, -0.32], [0.0, 5.522, -0.32], [0.0, 0.0, -0.32], [1.594, 2.761, -0.32], [-1.594, 11.965, 0.32], [-4.783, 11.965, 0.32], [0.0, 9.204, 0.32], [-3.188, 9.204, 0.32], [1.594, 6.443, 0.32], [-1.594, 6.443, 0.32], [3.188, 3.682, 0.32], [0.0, 3.682, 0.32], [-1.594, 11.965, 2.277], [-4.783, 11.965, 2.277], [0.0, 9.204, 2.277], [-3.188, 9.204, 2.277], [1.594, 6.443, 2.277], [-1.594, 6.443, 2.277], [3.188, 3.682, 2.277], [0.0, 3.682, 2.277], [-4.783, 8.284, 2.917], [-3.188, 11.045, 2.917], [-3.188, 5.522, 2.917], [-1.594, 8.284, 2.917], [-1.594, 2.761, 2.917], [0.0, 5.522, 2.917], [0.0, 0.0, 2.917], [1.594, 2.761, 2.917], [-4.776, 8.29, 4.882], [-3.183, 11.047, 4.876], [-3.188, 5.531, 4.875], [-1.593, 8.291, 4.875], [-1.596, 2.761, 4.869], [-0.004, 5.524, 4.87], [0.006, -0.001, 4.877], [1.593, 2.759, 4.871], [-1.592, 11.965, 5.513], [-4.776, 11.964, 5.508], [-0.002, 9.209, 5.509], [-3.182, 9.212, 5.522], [1.59, 6.447, 5.488], [-1.593, 6.452, 5.505], [3.188, 3.679, 5.49], [-0.003, 3.681, 5.494], [3.178, 3.671, 7.443], [1.578, 6.442, 7.439], [-4.768, 11.967, 7.473], [-1.589, 6.458, 7.47], [-1.591, 11.966, 7.479], [-0.001, 9.213, 7.474], [-3.167, 9.221, 7.495], [-0.007, 3.679, 7.454], [1.586, 2.764, 8.082], [-0.004, 5.517, 8.076], [-3.185, 5.52, 8.061], [-0.0, 0.01, 8.069], [-4.766, 8.296, 8.089], [3.167, 5.513, 8.049], [-3.182, 11.058, 8.147], [-1.582, 8.289, 8.139], [4.781, 2.768, 10.021], [-3.194, 5.519, 10.012], [-4.746, 8.308, 10.047], [1.548, 2.778, 10.062], [-0.015, 5.479, 10.054], [3.144, 5.501, 9.991], [-3.145, 11.091, 10.158], [-1.541, 8.305, 10.146], [-0.074, 3.645, 10.636], [1.559, 6.437, 10.63], [3.167, 3.662, 10.632], [0.059, 9.247, 10.676], [-1.525, 12.004, 10.681], [1.576, 0.945, 10.67], [-1.593, 6.42, 10.642], [-3.149, 9.23, 10.718], [-1.378, 5.95, 12.676], [1.286, 1.375, 12.712], [3.277, 3.362, 12.719], [1.341, 6.654, 12.724], [-3.053, 9.253, 12.82], [-0.981, 12.5, 12.929], [0.748, 9.443, 12.928], [-0.743, 3.265, 12.897], [1.287, 4.386, 14.238], [-1.075, 8.006, 14.249], [-3.128, 11.593, 14.235], [-0.811, 10.551, 15.346], [-1.131, 5.399, 15.281], [0.983, 1.778, 15.332], [3.484, 3.139, 15.343], [1.289, 6.889, 15.366], [-3.286, 9.134, 15.428], [-0.925, 7.976, 16.96], [-3.096, 11.716, 16.957], [1.126, 4.237, 16.952], [-3.336, 6.613, 16.585], [-5.484, 10.331, 16.673], [-1.288, 2.889, 16.592], [1.297, 6.705, 18.307], [-0.835, 10.58, 18.231], [3.44, 3.194, 18.263], [-1.163, 5.357, 18.121], [-3.255, 9.178, 18.238], [1.02, 1.762, 18.308], [-3.347, 6.603, 19.601], [-5.484, 10.361, 19.87], [-1.2, 2.83, 19.925], [-0.939, 8.03, 19.737], [-3.078, 11.798, 19.825], [1.24, 4.182, 19.855]]}, "structure_relaxed_in_r2scan": {"lattice_angstrom": [[4.783, 2.761, 0.0], [-6.377, 11.045, 0.0], [0.52, 3.112, 36.514]], "species": ["Pt", "Pt", "Pt", "Pt", "Pt", "Pt", "Pb", "Pb", "Pb", "Pt", "Pt", "Pt", "Pt", "Pt", "Pt", "Ga", "Ga", "Ga", "Ga", "Ga", "Ga", "Ga", "Ga", "N", "N", "N", "N", "N", "N", "N", "Ga", "Ga", "Ga", "Ga", "Ga", "Ga", "Ga", "Ga", "N", "N", "N", "N", "N", "N", "N", "N", "Ga", "Ga", "Ga", "Ga", "Ga", "Ga", "Ga", "Ga", "N", "N", "N", "N", "N", "N", "N", "N", "Ga", "Ga", "Ga", "Ga", "Ga", "Ga", "Ga", "Ga", "N", "N", "N", "N", "N", "N", "N", "N", "Ga", "Ga", "Ga", "Ga", "Ga", "Ga", "Ga", "Ga", "N", "N", "N", "N", "N", "N", "N", "N", "Ga", "Ga", "Ga", "Ga", "Ga", "Ga", "Ga", "Ga", "N", "N", "N", "N", "N", "N", "N", "N", "Ga", "Ga", "Ga", "Ga", "Ga", "Ga", "Ga", "Ga", "N", "N", "N", "N", "N", "N", "N", "N", "Ga", "Ga", "Ga", "Ga", "Ga", "Ga", "Ga", "Ga", "N", "N", "N", "N", "N", "N", "N", "N", "Ga", "Ga", "Ga", "Ga", "Ga", "Ga", "Ga", "Ga", "N", "N", "N", "N", "N", "N", "N", "N", "Pt", "Pt", "Pt", "Pt", "Pt", "Pb", "Pb", "Pb", "Pt", "Pt", "Pt", "Pt", "Pt", "Pt", "Pt", "Pt", "Pt", "Pb", "Pb", "Pb", "Pt", "Pt", "Pt", "Pt", "Pt", "Pt", "Pt", "Pt", "Pt", "Pb", "Pb", "Pb", "Pt", "Pt", "Pt"], "cartesian_positions_angstrom": [[3.174, 5.098, -15.875], [0.956, 9.114, -15.386], [-0.993, 12.385, -14.964], [0.75, 3.425, -14.958], [-1.305, 7.538, -15.337], [-3.378, 11.009, -14.819], [0.718, 1.067, -13.52], [-3.378, 8.471, -13.632], [-2.209, 4.495, -13.835], [0.175, 5.844, -13.787], [-1.372, 10.54, -12.87], [2.584, 4.416, -13.234], [-2.815, 12.898, -12.824], [0.028, 8.292, -12.844], [0.108, 3.639, -12.162], [-0.011, 5.875, -11.156], [1.931, 2.607, -10.978], [3.066, 5.403, -10.912], [-3.047, 11.089, -10.84], [-0.058, 11.037, -10.702], [-1.501, 8.431, -10.803], [-1.613, 13.766, -10.682], [1.509, 8.361, -10.763], [-3.189, 9.225, -10.168], [-1.62, 6.51, -10.21], [-4.743, 11.902, -10.122], [1.596, 6.472, -10.151], [-1.561, 11.987, -9.933], [3.213, 3.698, -9.974], [0.02, 9.271, -9.902], [-1.608, 6.464, -8.225], [-4.77, 11.936, -8.165], [1.591, 6.464, -8.211], [-3.186, 9.213, -8.169], [3.205, 3.679, -8.088], [-1.579, 11.967, -8.033], [0.009, 9.226, -8.022], [0.003, 3.684, -7.811], [-0.0, 5.545, -7.527], [-1.606, 8.273, -7.484], [3.166, 5.536, -7.48], [1.6, 2.744, -7.476], [-3.191, 11.041, -7.463], [-3.155, 5.51, -7.486], [0.012, 0.022, -7.437], [-4.754, 8.31, -7.419], [-4.766, 8.294, -5.487], [-3.183, 11.035, -5.513], [-3.175, 5.528, -5.532], [-1.602, 8.285, -5.527], [-1.619, 2.761, -5.491], [-0.007, 5.558, -5.513], [0.015, 0.002, -5.5], [1.61, 2.74, -5.485], [-1.594, 11.969, -4.872], [-4.772, 11.964, -4.867], [0.006, 9.198, -4.887], [-3.175, 9.209, -4.861], [1.588, 6.449, -4.882], [-1.592, 6.447, -4.879], [3.189, 3.685, -4.88], [-0.001, 3.691, -4.911], [-1.594, 11.965, -2.917], [-4.783, 11.965, -2.917], [0.0, 9.204, -2.917], [-3.188, 9.204, -2.917], [1.594, 6.443, -2.917], [-1.594, 6.443, -2.917], [3.188, 3.682, -2.917], [0.0, 3.682, -2.917], [-4.783, 8.284, -2.277], [-3.188, 11.045, -2.277], [-3.188, 5.522, -2.277], [-1.594, 8.284, -2.277], [-1.594, 2.761, -2.277], [0.0, 5.522, -2.277], [0.0, 0.0, -2.277], [1.594, 2.761, -2.277], [-4.783, 8.284, -0.32], [-3.188, 11.045, -0.32], [-3.188, 5.522, -0.32], [-1.594, 8.284, -0.32], [-1.594, 2.761, -0.32], [0.0, 5.522, -0.32], [0.0, 0.0, -0.32], [1.594, 2.761, -0.32], [-1.594, 11.965, 0.32], [-4.783, 11.965, 0.32], [0.0, 9.204, 0.32], [-3.188, 9.204, 0.32], [1.594, 6.443, 0.32], [-1.594, 6.443, 0.32], [3.188, 3.682, 0.32], [0.0, 3.682, 0.32], [-1.594, 11.965, 2.277], [-4.783, 11.965, 2.277], [0.0, 9.204, 2.277], [-3.188, 9.204, 2.277], [1.594, 6.443, 2.277], [-1.594, 6.443, 2.277], [3.188, 3.682, 2.277], [0.0, 3.682, 2.277], [-4.783, 8.284, 2.917], [-3.188, 11.045, 2.917], [-3.188, 5.522, 2.917], [-1.594, 8.284, 2.917], [-1.594, 2.761, 2.917], [0.0, 5.522, 2.917], [0.0, 0.0, 2.917], [1.594, 2.761, 2.917], [-4.774, 8.286, 4.888], [-3.18, 11.044, 4.88], [-3.187, 5.529, 4.88], [-1.59, 8.289, 4.881], [-1.593, 2.761, 4.872], [-0.003, 5.524, 4.875], [0.008, -0.004, 4.881], [1.595, 2.757, 4.876], [-1.588, 11.963, 5.51], [-4.772, 11.962, 5.504], [0.003, 9.207, 5.511], [-3.178, 9.208, 5.52], [1.594, 6.445, 5.485], [-1.591, 6.45, 5.507], [3.192, 3.68, 5.484], [0.001, 3.682, 5.492], [3.188, 3.673, 7.439], [1.588, 6.443, 7.439], [-4.758, 11.963, 7.472], [-1.583, 6.456, 7.475], [-1.582, 11.962, 7.479], [0.007, 9.208, 7.48], [-3.16, 9.217, 7.495], [0.001, 3.68, 7.453], [1.595, 2.764, 8.068], [0.006, 5.519, 8.076], [-3.177, 5.517, 8.072], [0.008, 0.007, 8.059], [-4.757, 8.292, 8.091], [3.176, 5.515, 8.046], [-3.17, 11.053, 8.144], [-1.576, 8.286, 8.141], [4.795, 2.772, 10.011], [-3.176, 5.515, 10.026], [-4.731, 8.302, 10.051], [1.578, 2.774, 10.045], [0.003, 5.496, 10.054], [3.16, 5.503, 9.991], [-3.134, 11.078, 10.156], [-1.54, 8.299, 10.148], [-0.044, 3.652, 10.601], [1.58, 6.432, 10.655], [3.183, 3.67, 10.622], [0.063, 9.236, 10.673], [-1.515, 12.003, 10.667], [1.596, 0.942, 10.642], [-1.58, 6.421, 10.657], [-3.141, 9.223, 10.731], [-1.366, 6.012, 12.706], [1.324, 1.343, 12.69], [3.254, 3.409, 12.709], [1.38, 6.579, 12.746], [-3.029, 9.206, 12.846], [-0.972, 12.501, 12.904], [0.712, 9.379, 12.935], [-0.654, 3.308, 12.867], [1.355, 4.396, 14.319], [-1.11, 8.005, 14.355], [-3.11, 11.563, 14.185], [-0.76, 10.597, 15.318], [-1.09, 5.34, 15.267], [1.014, 1.781, 15.277], [3.558, 3.057, 15.292], [1.31, 6.966, 15.382], [-3.27, 9.218, 15.469], [-0.856, 7.938, 17.057], [-3.071, 11.71, 16.927], [1.031, 4.418, 17.06], [-3.318, 6.722, 16.493], [-5.453, 10.326, 16.729], [-1.252, 2.78, 16.418], [0.712, 6.476, 18.879], [-0.918, 10.581, 18.3], [3.43, 3.255, 18.188], [-1.796, 4.946, 17.955], [-3.307, 9.136, 18.284], [1.042, 1.844, 18.208], [-3.448, 6.586, 19.655], [-5.498, 10.509, 19.781], [-1.1, 2.767, 19.945], [-1.175, 8.199, 19.92], [-3.062, 11.939, 19.864], [1.398, 4.057, 20.071]]}}], "notes_on_the_results": {"notes": ["in 1 of its 2 cells the two crystals have mixed, so the interface isn't abrupt: the barrier there is that of the mixed layer found, and not of the contact's own crystal and face, and the interface energy includes the heat of that reaction, as far as this thin cell and short search let it go", "the search could add or remove atoms at the chemical potentials given, as if from a reservoir, and the interface energy includes what that gained; had the two crystals been their only source, with pure elements left over, the same cells would give 0.99 J/m², or less if those elements reacted in turn"]}, "run_times": ["structure search with the learned potential PET-MAD, 2 runs (75 to 193 atoms): 332 to 535 s each on 16 vCPUs (AMD EPYC, Intel Xeon).", "r²SCAN relaxation in our DFT code, 2 runs (75 to 193 atoms): 188 to 724 s each on 16 vCPUs (Intel Xeon).", "r²SCAN single point in our DFT code (75 atoms): 491 s on 16 vCPUs (Intel Xeon).", "r²SCAN single point in our DFT code (193 atoms): 309 s on 16 vCPUs (Intel Xeon)."]}